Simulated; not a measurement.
{"formula": "Rb3VCl7", "space_group": "P4/mbm", "property": "relaxed structure and formation energy", "method": {"name": "r²SCAN+U+rVV10 (U = 1 eV on V)", "program": "dft", "known_error": "On oxides and halides with a U in our tests, it missed measured formation enthalpies by 0.03 eV per atom and volumes by 2% on average. Its competing phases and elements may have used any of our builds. Put on one zero, their energies agreed within 0.13 meV per atom in nine of ten, but about one magnetic run in fifty ended in another state."}, "notes": ["A learned potential took the relaxation's first steps, and DFT finished it. No distortion of lower symmetry was looked for, except any that an order of spins or orbitals brings, so the crystal may be unstable against one.", "The hull is built from a list of measured and predicted phases of these elements, in the same method. Most of those were relaxed by a learned potential and then loosely by DFT, which in a few left the potential's cell as it was.", "The energies of the metals with a U, and of O₂, F₂ and Cl₂, each have a shift that is fitted to measured formation enthalpies.", "A label such as Rb1 counts that element's sites, in the structure's order.", "The formation energy is relative to bcc Rb, V's fitted energy and Cl₂'s fitted energy.", "Our list of phases has no other structure of this formula, so none was compared.", "In our tests on five chlorides and bromides, the gap in r²SCAN with a U was up to 1.5 eV too narrow.", "r²SCAN+U+rVV10 can choose the wrong magnetic order, or give one to a crystal that really has none.", "A U can give moments to a compound with one d electron that really has none, as it does the metal SrVO₃, and VO₂, whose ions really pair."], "caution": "Some of these results are doubtful; see the notes after them.", "values": {"formation_energy_eV_per_atom": -1.828, "energy_above_hull_meV_per_atom": 42, "band_gap_eV": 0.89, "gap_is_direct": false, "least_direct_gap_eV": 0.94, "density_g_per_cm3": 2.93, "volume_Å3_per_atom": 28.64, "magnetic_order": "ferromagnetic", "kind_of_order_is_decided_in_this_method": false, "net_moment_μB_per_formula_unit": 1.0, "dimensions_of_bonding": 3, "is_polar": false, "nearest_neighbours_Å": {"V–Cl": 2.3, "Rb–Cl": 3.29}, "neighbours": {"Rb1": "6 Cl (2 at 3.39 and 4 at 3.58 Å) [RbCl₆ octahedron; 8 more Cl at 4.18 Å]", "Rb2": "10 Cl at 3.29 to 3.55 Å", "V": "6 Cl (4 at 2.30 and 2 at 2.32 Å) [VCl₆ octahedron]", "Cl1": "6 Rb (2 at 3.39 and 4 at 3.55 Å)", "Cl2": "1 V at 2.32 Å and 4 Rb (2 at 3.39 and 2 at 3.58 Å)", "Cl3": "1 V at 2.30 Å and 3 Rb (1 at 3.29 and 2 at 3.40 Å)"}, "lowest_mixture_of_other_formulas": [{"formula": "Rb2VCl6", "space_group": "Fm-3m", "share_of_atoms": 0.818, "formation_energy_eV_per_atom": -1.79, "structure_is_from": "the Materials Project"}, {"formula": "RbCl", "space_group": "Pm-3m", "share_of_atoms": 0.182, "formation_energy_eV_per_atom": -2.226, "structure_is_from": "the Materials Project"}], "energy_above_that_mixture_meV_per_atom": 42}, "structure": {"cell": {"a": 9.641, "c": 6.779}, "sites": [["Rb", "2a", 0, 0, 0], ["Rb", "4h", 0.1773, 0.6773, 0.5], ["V", "2d", 0, 0.5, 0], ["Cl", "2b", 0, 0, 0.5], ["Cl", "4g", 0.17, 0.67, 0], ["Cl", "8k", 0.3811, 0.8811, 0.2411]], "relaxed_in": "r²SCAN+U+rVV10 (U = 1 eV on V)", "before_relaxation": {"source": "a calculated one from the Alexandria database", "space_group": "P4/mbm", "cell": {"a": 9.926, "c": 6.964}, "sites": [["Rb", "2a", 0, 0, 0], ["Rb", "4h", 0.179, 0.679, 0.5], ["V", "2d", 0, 0.5, 0], ["Cl", "2b", 0, 0, 0.5], ["Cl", "4g", 0.1662, 0.6662, 0], ["Cl", "8k", 0.384, 0.884, 0.2371]]}}, "notes_on_the_results": {"notes": ["The lowest orders that were compared lie within 1 meV per magnetic atom of each other, so in this method the crystal would order only below about 10 K, if at all, unless other pairs of spins couple more strongly.", "The RbCl in the mixture lies 5 meV per atom below its usual form, which is in space group Fm-3m (COD 9009736).", "The relaxed crystal is itself among the listed phases, one from Alexandria.", "The magnetic order is undecided, since the lowest states are too close to rank with confidence.", "The gap depends on the order: in r²SCAN+U+rVV10 and on the same k-points, another state, with opposed spins and no net moment, has a gap that is 0.10 eV wider.", "Occupations of the d shells' natural orbitals, out of 1 for each spin, with U = 1 eV on V: V, majority 0.99, 0.42, 0.40, 0.22, 0.20 and minority 0.35 × 2, 0.17, 0.15, 0.11.", "The electrons with a U may settle in several states, and this is the lowest that a search found in this cell.", "The band gap is indirect, from Z to Γ. Both edges of the gap belong to the majority spin. The least direct gap within one spin lies at Γ."]}, "run_times": {"relaxation_and_ground_state": ["The learned potential PET-OMat, first guess at the structure, which DFT may not use (22 atoms): 11 s on 4 vCPUs (AMD EPYC).", "r²SCAN+U+rVV10 single point, 6 runs (22 atoms): from 20 s (24 k-points, light settings) to 43 s (16 k-points, spin-polarised) on 4 vCPUs (Intel Xeon), summing to 3.0 min.", "r²SCAN+U+rVV10 single point, 10 runs (spin-polarised): from 11 s (22 atoms, 36 k-points, light settings) to 37 s (44 atoms, 12 k-points, light settings) on 16 vCPUs (Intel Xeon), summing to 4.2 min.", "r²SCAN+U+rVV10 search for the lowest filling of the orbitals, 2 runs (22 atoms, 8 k-points, spin-polarised, light settings): 58 s to 8.8 min each on 4 vCPUs (Intel Xeon).", "r²SCAN+U+rVV10 relaxation (22 atoms, 45 k-points, spin-polarised, 5 steps): 43 s on 16 vCPUs (Intel Xeon).", "r²SCAN+U+rVV10 single point with band energies, 2 runs (22 atoms, 72 k-points, spin-polarised): 31 s (bands at 15 k-points) and 47 s (bands at 43 k-points) on 16 vCPUs (Intel Xeon).", "Together these used 2.5 vCPU-hours."]}}